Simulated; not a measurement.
{"material": "amorphous SiO₂/largely crystalline HfO₂ with an oxide layer of 50% Li and 50% Sc", "family": "dipole layers between amorphous silica and largely crystalline hafnia", "design": {"dopant": "Sc", "codopant": "Li", "share": 50}, "added_cations_1e14_per_cm2": {"Li": 3.63, "Sc": 3.63}, "method": "Learned potentials made this structure. NEP89 quenched the two films, and PET-MAD relaxed them, and then, with every mass set to 25 u, melted the middle of the stack at 5000 K, held it at 3200 K for 4.5 ps, cooled it to 1400 K in 9 ps and then to 100 K, and relaxed it. r²SCAN at 500 eV (PAW, Γ point, dipole correction) then relaxed it for up to 12 steps, towards 0.12 eV/Å. Atoms tagged 0 stayed where the potentials put them, and those tagged 2 moved as one body. The undoped stacks' and crystalline oxides' values were calculated beforehand in the DFT code, with the same PAW files. A threshold shift is the vacuum step of a blank, which is the same stack with a layer of HfO₂, less this stack's.", "check_against_measurements": "This method missed its check: for six elements, differences between mean shifts were 0.32 V off, where 0.25 was allowed and predicting no change gives 0.44. That supports a large change's direction, and not its size. The other quantities are unchecked. No measured shift was compared for Li. Measured with Sc alone, in other stacks: −0.05 V for a whole film of its oxide, with fixed charge taken out (Adachi et al., ECS Transactions 11(4), 157, 2007).", "limits": "There is no silicon channel, gate metal or fixed charge, and the layer was put at the interface by hand. The potentials have no explicit long-range electrostatics. PET-MAD's energies favour large dipoles more than r²SCAN's do, so it probably exaggerates differences between layers. The slab's free faces can set its gap. The melt's height is fixed by an assumed volume for each oxide, which the added thickness mostly repeats.", "note": "This is one small glass. Its step scatters from glass to glass by 0.6 to 1.2 V, depending on the layer, so only the mean of many is a prediction. A state's shares are as the DFT code divides it among the atoms, and another division would give other shares.", "zero_of_the_shifts": "The blank only adds HfO₂ to HfO₂, which should shift nothing, yet its vacuum step lies 0.26 ± 0.05 V from that of the stack with no layer, for an unknown cause. So the zero of these shifts is unsure by about that much, and those from the blank were mostly more negative than the measured ones.", "threshold_shift_of_all_cells_V": {"mean": -0.654, "standard_error": 0.082, "cells": 128, "mean_from_the_stack_with_no_layer": -0.389}, "r2SCAN": {"vacuum_step_hafnia_less_silica_eV": -1.809, "slab_gap_eV": 2.381, "highest_filled_state_shares": {"Si": 0.04, "O": 0.94, "Hf": 0.0, "Li": 0.03, "Sc": 0.0}, "lowest_empty_state_shares": {"Si": 0.01, "O": 0.49, "Hf": 0.48, "Li": 0.0, "Sc": 0.02}, "threshold_shift_V": 0.204, "largest_force_left_eV_per_angstrom": 0.077, "dopants": {"Li": {"effective_coordination_number": 3.18, "oxygen_bond_angstrom": 1.915, "share_of_its_oxygens_on_Si": 0.5, "share_of_its_oxygens_on_Hf": 0.57}, "Sc": {"effective_coordination_number": 4.36, "oxygen_bond_angstrom": 2.043, "share_of_its_oxygens_on_Si": 0.83, "share_of_its_oxygens_on_Hf": 0.22}}, "Si_O_Si_bridges": 40, "oxygens_on_one_Si": 16, "O_O_bonds": 0}, "structure_from_the_learned_potentials": {"cell_angstrom": [10.5, 10.5, 28.0], "elements": "Si Si O O Si O O Si O Si Si Si O O O O Si Si O O O O Si O O O O O Si O Si O O O O O Si O Si O Si O O O O O O O O O Si O Si Si Si Si O Si O O O O O Si Si O O O O O O Si O Hf O Hf O O O O O O O O O Hf O Hf Hf O O O O O O Hf Hf O Hf Hf O O O O O O Hf Hf O Hf Hf Hf O O Hf O Hf O O Hf O Hf O O Hf Hf O Hf O O O O O O Hf O O O O Hf O Hf O O Li Sc O O Li Sc O O O Sc Li O Li Sc O O", "tags": "0110000100011010001011010101101001010110101110000001011100011110110101012221211111212112122112121111211222211121222122222222121122211122112211111111111111111111", "positions_angstrom": [[4.136, 7.156, 6.284], [6.431, 8.202, 14.226], [0.785, 0.214, 12.99], [8.192, 3.64, 8.603], [0.783, 10.255, 5.936], [3.46, 0.611, 8.968], [5.888, 6.121, 8.503], [1.717, 5.82, 11.289], [10.328, 5.417, 7.881], [1.398, 2.364, 6.43], [1.23, 7.497, 5.855], [6.086, 8.403, 11.405], [5.723, 9.869, 11.835], [1.045, 3.868, 6.006], [5.076, 2.018, 12.407], [9.166, 0.664, 8.801], [3.33, 0.616, 7.361], [4.938, 7.411, 8.9], [4.91, 7.473, 10.586], [4.761, 0.127, 6.822], [9.095, 4.568, 13.696], [3.272, 3.547, 13.649], [5.347, 4.935, 7.481], [4.925, 8.884, 14.369], [4.253, 4.158, 8.39], [6.144, 1.123, 15.237], [7.31, 9.97, 7.037], [1.273, 6.481, 9.874], [9.052, 7.894, 10.856], [4.71, 5.647, 6.165], [8.38, 3.298, 10.128], [0.608, 2.029, 7.811], [0.932, 1.259, 5.301], [1.037, 0.644, 9.97], [3.703, 7.352, 7.843], [0.522, 4.92, 11.93], [5.804, 9.42, 7.106], [7.002, 2.549, 10.587], [8.146, 3.371, 14.327], [8.168, 1.87, 6.656], [10.458, 1.515, 9.196], [9.794, 10.191, 6.533], [1.239, 0.784, 15.511], [6.742, 7.235, 15.447], [3.065, 4.974, 11.126], [0.265, 6.257, 5.412], [1.03, 7.616, 7.485], [5.348, 8.243, 6.038], [2.071, 10.156, 6.955], [5.714, 8.797, 8.609], [7.937, 3.423, 7.029], [9.822, 2.534, 10.3], [8.584, 0.428, 7.28], [2.612, 0.604, 10.35], [6.264, 3.077, 11.938], [9.454, 5.195, 12.243], [6.418, 3.913, 6.852], [10.377, 4.962, 6.319], [2.784, 7.264, 5.428], [5.656, 4.536, 11.923], [9.466, 7.434, 9.348], [8.514, 4.577, 11.086], [8.972, 2.058, 14.798], [0.256, 6.779, 8.65], [3.484, 2.252, 12.74], [7.512, 8.31, 10.684], [2.973, 2.084, 6.731], [9.214, 6.787, 12.066], [0.846, 8.879, 5.085], [6.202, 7.412, 12.766], [8.918, 4.305, 6.074], [1.836, 0.151, 14.18], [3.645, 0.334, 22.851], [10.264, 7.332, 21.387], [6.131, 2.082, 21.087], [6.167, 3.909, 17.168], [6.128, 5.581, 21.094], [4.233, 3.022, 16.726], [7.396, 9.511, 14.15], [7.151, 5.47, 17.929], [2.099, 9.339, 17.573], [10.149, 8.951, 17.087], [0.879, 9.08, 21.095], [2.161, 9.048, 14.302], [0.877, 5.583, 21.1], [0.654, 3.857, 17.67], [2.205, 6.482, 16.246], [2.352, 2.083, 22.479], [0.818, 7.339, 17.62], [8.893, 3.831, 22.856], [8.854, 2.087, 20.892], [10.044, 7.49, 19.243], [10.114, 0.312, 19.27], [3.607, 2.089, 20.895], [4.864, 3.898, 19.235], [10.264, 3.832, 21.384], [3.738, 2.219, 18.648], [7.16, 3.94, 15.462], [0.71, 0.322, 17.394], [8.888, 9.119, 18.741], [6.129, 9.081, 21.092], [7.174, 8.412, 18.33], [9.86, 3.692, 19.255], [3.605, 9.08, 20.898], [3.642, 3.831, 22.854], [8.851, 5.581, 20.899], [2.35, 5.581, 22.484], [6.179, 7.092, 17.364], [2.361, 4.112, 18.631], [3.679, 8.954, 18.725], [2.35, 9.08, 22.482], [3.409, 7.775, 15.282], [8.893, 0.334, 22.846], [8.892, 7.332, 22.857], [7.6, 9.08, 22.48], [2.353, 7.199, 18.938], [10.268, 0.332, 21.379], [6.452, 3.83, 22.905], [3.602, 5.581, 20.897], [7.601, 2.083, 22.476], [3.642, 7.331, 22.852], [5.017, 0.332, 21.381], [6.454, 0.334, 22.905], [1.202, 3.83, 22.911], [3.636, 5.62, 18.838], [7.599, 5.58, 22.482], [4.636, 5.514, 16.998], [8.786, 1.977, 18.759], [1.204, 0.333, 22.905], [1.202, 7.334, 22.915], [6.451, 7.332, 22.908], [3.252, 0.913, 13.712], [8.296, 0.281, 17.562], [4.454, 8.312, 16.934], [5.014, 3.831, 21.38], [8.854, 9.078, 20.897], [4.473, 0.334, 19.076], [1.478, 3.772, 15.81], [0.88, 2.084, 21.092], [5.014, 7.33, 21.381], [2.168, 7.03, 12.281], [3.254, 4.464, 15.502], [4.914, 7.281, 19.231], [1.962, 1.591, 18.233], [9.647, 0.241, 12.154], [4.392, 5.948, 12.274], [10.364, 5.623, 17.393], [10.104, 2.166, 17.194], [8.878, 5.558, 18.922], [7.86, 0.502, 15.587], [2.834, 2.008, 11.252], [3.976, 6.108, 14.306], [10.02, 9.073, 11.352], [5.468, 0.246, 13.652], [0.25, 2.406, 15.205], [7.354, 2.768, 13.062], [3.539, 3.708, 9.864], [1.385, 8.883, 12.109], [7.022, 2.554, 18.248], [2.834, 9.774, 11.187]]}, "structure_after_r2SCAN": {"cell_angstrom": [10.5, 10.5, 28.0], "elements": "Si Si O O Si O O Si O Si Si Si O O O O Si Si O O O O Si O O O O O Si O Si O O O O O Si O Si O Si O O O O O O O O O Si O Si Si Si Si O Si O O O O O Si Si O O O O O O Si O Hf O Hf O O O O O O O O O Hf O Hf Hf O O O O O O Hf Hf O Hf Hf O O O O O O Hf Hf O Hf Hf Hf O O Hf O Hf O O Hf O Hf O O Hf Hf O Hf O O O O O O Hf O O O O Hf O Hf O O Li Sc O O Li Sc O O O Sc Li O Li Sc O O", "tags": "0110000100011010001011010101101001010110101110000001011100011110110101012221211111212112122112121111211222211121222122222222121122211122112211111111111111111111", "positions_angstrom": [[4.136, 7.156, 6.284], [6.503, 8.192, 14.216], [0.9, 0.209, 12.951], [8.192, 3.64, 8.603], [0.783, 10.255, 5.936], [3.46, 0.611, 8.968], [5.888, 6.121, 8.503], [1.751, 5.796, 11.277], [10.328, 5.417, 7.881], [1.398, 2.364, 6.43], [1.23, 7.497, 5.855], [6.106, 8.401, 11.403], [5.693, 9.853, 11.836], [1.045, 3.868, 6.006], [5.144, 2.013, 12.447], [9.166, 0.664, 8.801], [3.33, 0.616, 7.361], [4.938, 7.411, 8.9], [4.935, 7.465, 10.587], [4.761, 0.127, 6.822], [9.106, 4.637, 13.685], [3.319, 3.51, 13.664], [5.347, 4.935, 7.481], [5.0, 8.875, 14.387], [4.253, 4.158, 8.39], [6.257, 1.126, 15.243], [7.31, 9.97, 7.037], [1.269, 6.477, 9.881], [9.087, 7.939, 10.836], [4.71, 5.647, 6.165], [8.378, 3.327, 10.133], [0.608, 2.029, 7.811], [0.932, 1.259, 5.301], [1.025, 0.707, 10.022], [3.703, 7.352, 7.843], [0.548, 4.912, 11.928], [5.804, 9.42, 7.106], [7.014, 2.573, 10.6], [8.194, 3.415, 14.327], [8.168, 1.87, 6.656], [10.449, 1.535, 9.182], [9.794, 10.191, 6.533], [1.293, 0.764, 15.489], [6.825, 7.224, 15.434], [3.092, 4.944, 11.115], [0.265, 6.257, 5.412], [1.03, 7.616, 7.485], [5.348, 8.243, 6.038], [2.071, 10.156, 6.955], [5.714, 8.797, 8.609], [7.937, 3.423, 7.029], [9.805, 2.524, 10.313], [8.584, 0.428, 7.28], [2.621, 0.576, 10.355], [6.311, 3.081, 11.974], [9.487, 5.235, 12.226], [6.418, 3.913, 6.852], [10.377, 4.962, 6.319], [2.784, 7.264, 5.428], [5.695, 4.535, 11.976], [9.467, 7.448, 9.33], [8.547, 4.623, 11.062], [9.043, 2.14, 14.842], [0.256, 6.779, 8.65], [3.55, 2.216, 12.764], [7.542, 8.34, 10.695], [2.973, 2.084, 6.731], [9.289, 6.835, 12.049], [0.846, 8.879, 5.085], [6.244, 7.41, 12.76], [8.918, 4.305, 6.074], [1.912, 0.127, 14.168], [3.752, 0.324, 22.854], [10.372, 7.321, 21.391], [6.238, 2.072, 21.09], [6.264, 3.901, 17.186], [6.236, 5.571, 21.098], [4.331, 3.012, 16.742], [7.453, 9.509, 14.131], [7.26, 5.464, 17.927], [2.206, 9.344, 17.586], [10.266, 8.92, 17.092], [0.987, 9.07, 21.098], [2.217, 9.023, 14.307], [0.984, 5.572, 21.104], [0.785, 3.838, 17.696], [2.319, 6.462, 16.269], [2.459, 2.072, 22.482], [0.932, 7.324, 17.636], [9.001, 3.82, 22.859], [8.961, 2.077, 20.895], [10.154, 7.48, 19.251], [10.224, 0.301, 19.27], [3.714, 2.079, 20.898], [4.99, 3.889, 19.234], [10.372, 3.822, 21.388], [3.844, 2.205, 18.649], [7.176, 3.978, 15.437], [0.8, 0.312, 17.384], [9.001, 9.103, 18.734], [6.237, 9.071, 21.095], [7.285, 8.43, 18.279], [9.972, 3.682, 19.265], [3.713, 9.07, 20.902], [3.75, 3.821, 22.857], [8.959, 5.57, 20.902], [2.458, 5.57, 22.487], [6.284, 7.081, 17.358], [2.476, 4.096, 18.683], [3.79, 8.942, 18.716], [2.458, 9.07, 22.486], [3.492, 7.768, 15.28], [9.001, 0.324, 22.849], [8.999, 7.321, 22.861], [7.707, 9.07, 22.483], [2.473, 7.193, 18.949], [10.375, 0.322, 21.382], [6.559, 3.82, 22.908], [3.709, 5.57, 20.901], [7.709, 2.072, 22.479], [3.749, 7.32, 22.856], [5.125, 0.322, 21.384], [6.562, 0.323, 22.908], [1.309, 3.82, 22.914], [3.747, 5.608, 18.85], [7.707, 5.57, 22.486], [4.739, 5.505, 17.009], [8.906, 1.974, 18.759], [1.312, 0.322, 22.909], [1.309, 7.323, 22.918], [6.559, 7.322, 22.911], [3.343, 0.873, 13.735], [8.464, 0.275, 17.536], [4.547, 8.289, 16.934], [5.121, 3.821, 21.383], [8.961, 9.068, 20.9], [4.579, 0.324, 19.086], [1.588, 3.771, 15.831], [0.987, 2.073, 21.095], [5.122, 7.319, 21.385], [2.223, 6.991, 12.28], [3.352, 4.461, 15.506], [5.038, 7.265, 19.229], [2.072, 1.585, 18.207], [10.078, 0.475, 11.697], [4.415, 5.947, 12.263], [10.49, 5.603, 17.418], [10.225, 2.171, 17.202], [8.999, 5.537, 18.916], [7.979, 0.51, 15.562], [2.898, 1.945, 11.284], [4.046, 6.105, 14.303], [10.089, 9.106, 11.285], [5.566, 0.237, 13.663], [0.336, 2.424, 15.228], [7.438, 2.77, 13.058], [3.561, 3.675, 9.852], [1.4, 8.828, 12.123], [7.146, 2.524, 18.212], [2.807, 9.703, 11.124]]}, "run_times": ["melt and quench of 2 cells with the learned potential PET-MAD, 64 runs (160 atoms): 2,253 to 5,041 s each on 4 vCPUs (AMD EPYC, Intel Xeon).", "r²SCAN relaxation, 128 runs (160 atoms): 98 to 742 s each on 16 vCPUs (AMD EPYC, Intel Xeon).", "HSE06 single point, 4 runs (160 atoms): 437 to 565 s each on 16 vCPUs (AMD EPYC)."]}